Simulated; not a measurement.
{"material": "amorphous Si₆₆La₂₄Sr₁₀ oxide", "family": "silicate glasses and oxynitrides", "design": {"base": "Si", "second": "La", "second_percent": 24, "third": "Sr", "third_percent": 10, "fourth": null, "fourth_percent": 0, "nitrogen": 0}, "nominal_atomic_percent": {"La": 8.63, "O": 64.03, "Si": 23.74, "Sr": 3.6}, "method": "One cell of this glass, which learned potentials quenched from the melt and DFT then relaxed. One cell's values scatter about the glass's. Springs kept the hot anions from pairing. So fast a quench leaves more disorder than a real glass has, and the composition may really crystallise or unmix. VASP then calculated the cells in r²SCAN+rVV10 at one k-point, without spin. A cell counts as relaxed if no force is over 0.15 eV/Å. A learned potential proposes how the ions follow a strain or a field, and directions in which it slides are pinned. That can leave one cell's modulus a fifth too high. The moduli are Voigt's averages, an upper bound. Neighbours are counted within 1.32 times the cation's usual distance to its three nearest anions, and their means are over the cations. The mean bond length averages each kind of bond's median. The formation energy is from the elements' crystals and molecules, whose runs had their own cutoff and k-meshes, with no correction. The electrons' responses are plain r²SCAN's. The spectrum is of independent electrons on a finer mesh, with the empty bands raised by HSE06's shift. Tauc's line is fitted where α is 30,000 to 200,000 per cm, and no gap is given where it ends well below the cells' lowest transitions. The index is at 633 nm, from ε∞ in a finite field, with that spectrum's dispersion.", "check_against_measurements": {"summary": "Against measurements on dense films and bulk glasses of oxides and oxynitrides, this method's mean error, and its root-mean-square error in a change, were: density 1% low and 5% (45 cases); Young's modulus 18% low and 21% (29 cases); index 1% high and 3% (34 cases); dielectric constant κ 3% low and 37% (76 cases); Tauc gap 13% low and 23% (31 cases, and 1 with no value). Over amorphous materials of all sorts, they were 1% high and 2% for 50 bond lengths, and 1% high and 13% for 53 coordination numbers. No formation energy or thermal conductivity was compared.", "properties": {"density": {"bar": "met", "least_change_taken_as_resolved": "12%"}, "Young's modulus": {"bar": "missed, with an error in a change of 21% (23% among films), against a bar of 11% and 64% for predicting no change", "least_change_taken_as_resolved": "26%"}, "refractive index": {"bar": "missed, with an error in a change of 4.1% among films, against a bar of 3.5% and 19% for predicting no change", "least_change_taken_as_resolved": "7%"}, "dielectric constant κ": {"bar": "missed, with an error in a change of 37% (45% among films), against a bar of 15% and 90% for predicting no change", "least_change_taken_as_resolved": "57%"}, "Tauc gap": {"bar": "missed, with an error in a change of 23%, against a bar of 9% and 39% for predicting no change", "least_change_taken_as_resolved": "26%"}, "mean bond length": {"bar": "missed, with an error in a change of 2.7% among films, against a bar of 2% and 22% for predicting no change", "least_change_taken_as_resolved": "4%"}, "mean coordination number": {"bar": "missed, with an error in a change of 13% (15% among films), against a bar of 10% and 69% for predicting no change", "least_change_taken_as_resolved": "17%"}}}, "atoms_in_the_cell": {"La": 8, "O": 64, "Si": 24, "Sr": 4}, "density_g_per_cm3": 3.691, "youngs_modulus_gpa": 58.484, "mean_coordination": 5.028, "mean_bond_length_angstrom": 2.059, "formation_energy_ev_per_atom": -3.206, "static_dielectric_constant": 9.276, "refractive_index": 1.671, "tauc_gap_ev": 6.323, "bulk_modulus_gpa": 43.362, "shear_modulus_gpa": 22.931, "electronic_dielectric_constant": 2.75, "hse06_gap_between_levels_at_gamma_ev": 5.347, "failures": [], "structure_from_the_learned_potential": {"cubic_cell_side_angstrom": 11.331, "positions_angstrom": {"La": [[1.022, 8.428, 10.737], [10.425, 4.683, 5.291], [8.982, 7.222, 3.008], [3.88, 10.878, 8.425], [9.772, 10.768, 0.878], [0.683, 1.351, 5.832], [6.075, 3.242, 2.058], [6.529, 6.192, 6.982]], "O": [[0.508, 9.526, 1.526], [1.107, 3.614, 6.386], [8.338, 7.148, 7.89], [4.788, 1.697, 7.574], [11.171, 0.738, 2.293], [9.725, 2.994, 1.887], [2.356, 7.851, 7.595], [7.472, 2.96, 4.321], [6.538, 7.522, 2.414], [9.108, 5.385, 0.917], [10.598, 9.199, 3.774], [5.426, 9.822, 6.903], [0.043, 2.843, 3.96], [9.712, 6.331, 9.958], [4.606, 3.405, 9.595], [8.88, 0.989, 10.523], [11.111, 7.306, 8.158], [4.365, 10.269, 4.523], [4.463, 6.234, 3.475], [2.082, 3.348, 10.431], [6.994, 9.984, 4.699], [5.004, 10.417, 1.271], [4.401, 3.641, 3.609], [3.268, 4.986, 5.503], [10.708, 10.242, 10.13], [7.118, 5.986, 4.355], [4.846, 7.801, 0.481], [6.868, 2.066, 9.243], [5.725, 5.395, 1.054], [9.32, 9.979, 5.948], [1.655, 10.446, 9.147], [7.559, 0.862, 6.113], [4.753, 6.78, 8.148], [2.802, 1.096, 4.198], [2.726, 6.928, 9.989], [5.572, 7.921, 5.018], [5.028, 9.734, 10.006], [9.83, 4.984, 7.614], [9.602, 7.35, 5.257], [9.6, 2.547, 5.988], [6.477, 1.212, 0.458], [11.201, 0.901, 8.106], [1.332, 7.635, 3.316], [2.179, 5.154, 3.044], [6.296, 3.942, 7.521], [9.662, 7.942, 0.814], [7.649, 10.499, 1.715], [2.581, 5.26, 7.996], [3.473, 1.029, 10.404], [10.872, 5.763, 3.162], [1.844, 10.119, 3.732], [2.862, 9.485, 0.31], [2.361, 10.983, 6.254], [0.543, 1.165, 10.654], [7.967, 3.294, 11.281], [0.945, 2.835, 1.359], [8.959, 0.602, 4.225], [4.048, 2.989, 0.792], [1.1, 6.407, 0.992], [5.869, 0.992, 2.871], [0.984, 6.163, 6.115], [0.367, 8.798, 6.112], [7.391, 7.104, 11.224], [10.626, 3.535, 10.773]], "Si": [[5.592, 2.803, 8.415], [0.789, 9.13, 3.036], [6.12, 6.924, 0.889], [8.975, 6.764, 11.298], [0.992, 6.217, 2.567], [5.545, 9.527, 5.379], [8.399, 1.94, 5.079], [2.878, 10.909, 4.734], [9.408, 3.818, 0.537], [4.45, 9.371, 0.096], [6.294, 0.006, 1.671], [0.731, 2.721, 11.073], [2.031, 4.912, 6.542], [3.552, 4.949, 3.901], [3.619, 2.584, 10.617], [0.345, 0.005, 9.391], [9.691, 6.438, 8.32], [8.176, 10.907, 5.259], [7.522, 1.765, 10.694], [3.215, 6.717, 8.493], [10.271, 8.802, 5.362], [11.144, 2.316, 2.473], [0.891, 7.562, 7.007], [5.902, 6.877, 3.807]], "Sr": [[9.383, 2.574, 8.43], [3.274, 5.423, 0.432], [2.555, 0.357, 1.482], [5.12, 1.834, 5.133]]}}, "structure_relaxed_by_dft": {"cubic_cell_side_angstrom": 11.244, "positions_angstrom": {"La": [[0.992, 8.331, 10.635], [10.321, 4.663, 5.259], [8.862, 7.18, 3.018], [3.872, 10.814, 8.358], [9.701, 10.686, 0.872], [0.626, 1.307, 5.77], [6.073, 3.199, 2.028], [6.614, 6.192, 6.967]], "O": [[0.488, 9.441, 1.504], [1.057, 3.551, 6.406], [8.345, 7.274, 7.909], [4.7, 1.768, 7.481], [11.151, 0.717, 2.305], [9.621, 2.907, 1.828], [2.436, 7.79, 7.493], [7.46, 3.004, 4.218], [6.449, 7.482, 2.425], [8.998, 5.33, 0.926], [10.483, 9.113, 3.76], [5.447, 9.842, 6.834], [0.017, 2.852, 3.925], [9.686, 6.304, 9.926], [4.606, 3.437, 9.528], [8.835, 0.98, 10.44], [11.119, 7.252, 8.138], [4.341, 10.17, 4.451], [4.366, 6.192, 3.461], [2.067, 3.339, 10.298], [6.987, 9.828, 4.623], [4.943, 10.318, 1.305], [4.389, 3.6, 3.545], [3.246, 4.837, 5.479], [10.602, 10.126, 10.031], [7.043, 5.939, 4.351], [4.764, 7.726, 0.495], [6.779, 1.972, 9.149], [5.693, 5.343, 1.073], [9.265, 9.946, 5.941], [1.635, 10.351, 9.026], [7.442, 0.872, 5.996], [4.803, 6.691, 8.108], [2.794, 1.092, 4.082], [2.751, 6.899, 9.918], [5.482, 7.839, 5.037], [5.013, 9.659, 9.938], [9.678, 5.018, 7.556], [9.503, 7.283, 5.281], [9.505, 2.521, 5.95], [6.431, 1.158, 0.472], [11.065, 0.884, 8.018], [1.314, 7.552, 3.283], [2.109, 5.059, 3.042], [6.371, 3.928, 7.491], [9.571, 7.899, 0.862], [7.6, 10.353, 1.722], [2.586, 5.204, 7.968], [3.466, 1.031, 10.281], [10.728, 5.713, 3.135], [1.792, 10.028, 3.741], [2.807, 9.433, 0.293], [2.388, 10.965, 6.2], [0.529, 1.154, 10.549], [7.87, 3.266, 11.14], [0.929, 2.849, 1.324], [8.918, 0.6, 4.163], [4.002, 2.959, 0.789], [1.056, 6.311, 0.964], [5.884, 0.956, 2.906], [1.006, 6.103, 6.065], [0.385, 8.74, 6.074], [7.316, 7.065, 11.134], [10.53, 3.538, 10.647]], "Si": [[5.566, 2.815, 8.336], [0.757, 9.044, 3.013], [6.055, 6.879, 0.897], [8.899, 6.726, 11.24], [0.946, 6.134, 2.543], [5.519, 9.455, 5.326], [8.327, 1.943, 4.995], [2.868, 10.837, 4.668], [9.308, 3.778, 0.503], [4.395, 9.3, 0.101], [6.254, 11.208, 1.695], [0.718, 2.718, 10.951], [2.016, 4.829, 6.529], [3.498, 4.868, 3.873], [3.603, 2.585, 10.514], [0.317, 11.229, 9.296], [9.654, 6.465, 8.294], [8.11, 10.822, 5.193], [7.447, 1.709, 10.596], [3.257, 6.656, 8.431], [10.181, 8.736, 5.361], [11.063, 2.298, 2.441], [0.955, 7.509, 6.948], [5.808, 6.815, 3.808]], "Sr": [[9.266, 2.593, 8.358], [3.251, 5.382, 0.44], [2.516, 0.381, 1.464], [5.054, 1.829, 5.089]]}}, "run_times": ["melt and quench on the learned potential PET-MAD-S 1.6 (with VASP's single points, to correct its pressure), 6 runs (97 to 103 atoms): 3,647 to 7,495 s each on 4 vCPUs (AMD EPYC, Intel Xeon).", "r²SCAN+rVV10 relaxation in VASP, 6 runs (97 to 103 atoms): 386 to 1,831 s each on 16 vCPUs (AMD EPYC, Intel Xeon).", "r²SCAN response to a field in VASP, 4 runs (97 to 103 atoms): 1,995 to 3,680 s each on 16 vCPUs (AMD EPYC).", "r²SCAN response to a field in VASP (again, by damped steps, as the Born charges had missed their sum rule), 2 runs (100 to 103 atoms): 2,728 to 2,955 s each on 16 vCPUs (AMD EPYC).", "r²SCAN+rVV10 force constants in VASP, 4 runs (97 to 103 atoms): 813 to 1,275 s each on 16 vCPUs (AMD EPYC).", "r²SCAN+rVV10 elastic constants in VASP, with no result: 1,679 s on 16 vCPUs (Intel Xeon).", "HSE06 levels in VASP, 4 runs (97 to 103 atoms): 205 to 327 s each on 16 vCPUs (AMD EPYC, Intel Xeon).", "r²SCAN optical spectrum in VASP, 4 runs (97 to 103 atoms): 1,004 to 1,361 s each on 16 vCPUs (AMD EPYC).", "r²SCAN+rVV10 elastic constants in VASP, 5 runs (97 to 103 atoms): 991 to 3,897 s each on 16 vCPUs (AMD EPYC)."]}